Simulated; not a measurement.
{"formula": "NaAg3O2", "space_group": "Ibam", "property": "infrared spectrum", "method": {"name": "r²SCAN, from the harmonic vibrations at Γ and the Born charges", "program": "dft", "known_error": "In our tests of r²SCAN on 200 measured infrared and Raman lines of 41 crystals, half of the frequencies were within 1.6% and nine in ten within 7%, soft ones worst, but no intensity was compared with a measurement."}, "notes": ["By symmetry, the optical modes are 2Ag + 3B1g + 2B2g + 2B3g, seen in Raman spectra alone; 5B1u + 7B2u + 7B3u, seen in infrared spectra alone; and 5Au, seen in neither.", "Only a few kinds of bond are examined in naming a mode's motion, so it may also stretch others.", "The lines are at their harmonic, transverse frequencies. Stability away from Γ wasn't calculated. Intensities are areas, averaged over directions and for a mole of the formula as it's written. A relative one has the largest as 100, and is null where symmetry forbids the line. Brackets give the direction of the field that is absorbed. Only the main shares of the kinetic energy are given.", "The remaining notes are on the crystal's structure and ground state.", "r²SCAN puts Cu's and Ag's filled d levels too high, so such a compound's gap is typically 0.8 to 1.5 eV too narrow, and can close."], "caution": "Some of these results are doubtful; see the notes after them.", "values": {"infrared_active_lines": 19, "strongest_line_cm-1": 477, "its_intensity_km_per_mol": 536, "total_intensity_km_per_mol": 1543, "highest_polar_longitudinal_frequency_cm-1": 544, "lines": [{"frequency_cm-1": 23, "symmetry": "B3u (∥ a)", "relative_intensity": 0, "raman_active": false, "kinetic_energy": "Ag 92%"}, {"frequency_cm-1": 52, "symmetry": "B1u (∥ c)", "relative_intensity": 0, "raman_active": false, "kinetic_energy": "Ag 100%"}, {"frequency_cm-1": 55, "symmetry": "Au", "relative_intensity": null, "raman_active": false, "kinetic_energy": "Ag 98%"}, {"frequency_cm-1": 68, "symmetry": "B2u (∥ b)", "relative_intensity": 0, "raman_active": false, "kinetic_energy": "Ag 98%"}, {"frequency_cm-1": 74, "symmetry": "B1u (∥ c)", "relative_intensity": 0, "raman_active": false, "kinetic_energy": "Ag 100%"}, {"frequency_cm-1": 74, "symmetry": "B2u (∥ b)", "relative_intensity": 0, "raman_active": false, "kinetic_energy": "Ag 87%"}, {"frequency_cm-1": 83, "symmetry": "B3u (∥ a)", "relative_intensity": 0, "raman_active": false, "kinetic_energy": "Ag 95%"}, {"frequency_cm-1": 87, "symmetry": "Au", "relative_intensity": null, "raman_active": false, "kinetic_energy": "Ag 98%"}, {"frequency_cm-1": 100, "symmetry": "B3u (∥ a)", "relative_intensity": 1, "raman_active": false, "kinetic_energy": "Ag 90%"}, {"frequency_cm-1": 104, "symmetry": "B1u (∥ c)", "relative_intensity": 0, "raman_active": false, "kinetic_energy": "Ag 83%"}, {"frequency_cm-1": 107, "symmetry": "B2u (∥ b)", "relative_intensity": 0, "raman_active": false, "kinetic_energy": "Ag 94%"}, {"frequency_cm-1": 109, "symmetry": "Au", "relative_intensity": null, "raman_active": false, "kinetic_energy": "Ag 99%"}, {"frequency_cm-1": 124, "symmetry": "Au", "relative_intensity": null, "raman_active": false, "kinetic_energy": "Ag 92%"}, {"frequency_cm-1": 134, "symmetry": "B3u (∥ a)", "relative_intensity": 0, "raman_active": false, "kinetic_energy": "Ag 77%"}, {"frequency_cm-1": 139, "symmetry": "B2u (∥ b)", "relative_intensity": 0, "raman_active": false, "kinetic_energy": "Ag 81%"}, {"frequency_cm-1": 193, "symmetry": "B3g", "relative_intensity": null, "raman_active": true, "kinetic_energy": "Na 93%"}, {"frequency_cm-1": 199, "symmetry": "B1u (∥ c)", "relative_intensity": 1, "raman_active": false, "kinetic_energy": "Na 81%, Ag 19%"}, {"frequency_cm-1": 214, "symmetry": "B2g", "relative_intensity": null, "raman_active": true, "kinetic_energy": "Na 96%"}, {"frequency_cm-1": 241, "symmetry": "B3u (∥ a)", "relative_intensity": 8, "raman_active": false, "kinetic_energy": "Na 72%, Ag 27%"}, {"frequency_cm-1": 249, "symmetry": "B2u (∥ b)", "relative_intensity": 9, "raman_active": false, "kinetic_energy": "Na 76%, Ag 23%"}, {"frequency_cm-1": 258, "symmetry": "B1g", "relative_intensity": null, "raman_active": true, "kinetic_energy": "Na 80%, O 20%"}, {"frequency_cm-1": 343, "symmetry": "B1g", "relative_intensity": null, "raman_active": true, "kinetic_energy": "O 84%, Na 16%", "motion": "stretches Ag–O"}, {"frequency_cm-1": 363, "symmetry": "Ag", "relative_intensity": null, "raman_active": true, "kinetic_energy": "O 100%", "motion": "stretches Ag–O"}, {"frequency_cm-1": 391, "symmetry": "B3g", "relative_intensity": null, "raman_active": true, "kinetic_energy": "O 93%", "motion": "stretches Ag–O"}, {"frequency_cm-1": 415, "symmetry": "B2g", "relative_intensity": null, "raman_active": true, "kinetic_energy": "O 96%", "motion": "stretches Ag–O"}, {"frequency_cm-1": 422, "symmetry": "B1g", "relative_intensity": null, "raman_active": true, "kinetic_energy": "O 96%", "motion": "stretches Ag–O"}, {"frequency_cm-1": 425, "symmetry": "B3u (∥ a)", "relative_intensity": 64, "raman_active": false, "kinetic_energy": "O 80%, Ag 17%", "motion": "stretches Ag–O"}, {"frequency_cm-1": 427, "symmetry": "B2u (∥ b)", "relative_intensity": 0, "raman_active": false, "kinetic_energy": "O 81%, Ag 17%", "motion": "stretches Ag–O"}, {"frequency_cm-1": 440, "symmetry": "Ag", "relative_intensity": null, "raman_active": true, "kinetic_energy": "O 100%", "motion": "stretches Ag–O"}, {"frequency_cm-1": 477, "symmetry": "B1u (∥ c)", "relative_intensity": 100, "raman_active": false, "kinetic_energy": "O 84%", "motion": "stretches Ag–O"}, {"frequency_cm-1": 482, "symmetry": "Au", "relative_intensity": null, "raman_active": false, "kinetic_energy": "O 87%", "motion": "stretches Ag–O"}, {"frequency_cm-1": 499, "symmetry": "B2u (∥ b)", "relative_intensity": 95, "raman_active": false, "kinetic_energy": "O 85%", "motion": "stretches Ag–O"}, {"frequency_cm-1": 502, "symmetry": "B3u (∥ a)", "relative_intensity": 9, "raman_active": false, "kinetic_energy": "O 85%", "motion": "stretches Ag–O"}]}, "structure": {"cell": {"a": 6.115, "b": 10.451, "c": 5.953}, "sites": [["Na", "4a", 0, 0, 0.25], ["Ag", "4d", 0.5, 0, 0], ["Ag", "8e", 0.25, 0.25, 0.25], ["O", "8j", 0.2107, 0.1103, 0]], "relaxed_in": "r²SCAN", "starting_structure": "a measured one from the Crystallography Open Database"}, "ground_state": {"method": "r²SCAN", "program": "dft", "energy_above_hull_meV_per_atom": 0, "magnetic_order": "none"}, "notes_on_the_results": {"notes": ["The second strongest line, at 499 cm⁻¹, is 95% as strong as the strongest, so a small error could make them change places.", "The Born charges, as means over directions and each element's atoms, are 1.12 for Na, 0.85 for Ag and −1.84 for O. A line's dipole needn't follow from the mean Born charges, since their principal values run from 0.13 to 1.92 for Ag and from −2.17 to −1.39 for O."]}, "run_times": {"this_property": ["r²SCAN DFPT Γ-point phonons, permittivity and Born charges with their ground state (12 atoms, 128 k-points, further k-points of its own for the field's response): 1.9 min on 16 vCPUs (Intel Xeon)."]}}